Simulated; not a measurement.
{"formula": "InTa2S6", "space_group": "P-3m1", "property": "plasma frequency and Fermi velocity", "method": {"name": "r²SCAN", "program": "The DFT code and BoltzTraP2 26.3.1", "known_error": "In our tests on 28 metals, its plasma frequencies missed the measured ones by 13% in the median and were mostly too high, most of all in the magnets Fe and FeSn, at 1.7 and 2.6 times the measured."}, "notes": ["BoltzTraP2 interpolated the bands from 119 irreducible k-points. The sums over the Fermi surface are at 300 K, without spin–orbit coupling. The plasma frequency is Drude's, unscreened. All electrons are taken to have one mean free path λ, which isn't calculated. Correlations that make electrons heavier are left out."], "structure": {"cell": {"a": 10.722, "c": 5.926}, "sites": [["In", "1a", 0, 0, 0], ["In", "2d", "1/3", "2/3", 0.4775], ["Ta", "6g", 0.344, 0, 0], ["S", "6i", 0.1208, 0.8792, 0.7697], ["S", "6i", 0.2135, 0.7865, 0.2417], ["S", "6i", 0.4522, 0.5478, 0.7488]], "relaxed_in": "r²SCAN", "starting_structure": "a calculated one from the Alexandria database"}, "values": {"plasma_frequency_eV": 1.43, "rms_fermi_velocity_1e5_m_per_s": 2.52, "resistivity_times_mean_free_path_1e-16_ohm_m2": 68.5, "lowest_plasma_frequency_eV": 1.21, "highest_plasma_frequency_eV": 1.53, "resistivity_times_mean_free_path_along_best_axis_1e-16_ohm_m2": 60.1, "resistivity_times_mean_free_path_along_worst_axis_1e-16_ohm_m2": 95.1}, "ground_state": {"method": "r²SCAN", "program": "dft", "energy_above_hull_meV_per_atom": 54, "magnetic_order": "none"}, "notes_on_the_results": {"notes": ["The plasma frequency is 1.53 eV in the ab plane and 1.21 along c, with a root mean square of 1.43. On their own k-mesh, these sums have 0.27 states per eV and atom at the Fermi level.", "The resistivity times λ is 60.1 × 10⁻¹⁶ Ω m² in the ab plane and 95.1 along c, with a harmonic mean of 68.5."]}, "run_times": {"this_property": ["r²SCAN single point with band energies, 5 runs (27 atoms, 112 k-points): from 29 s (bands at 27 k-points) to 1.7 min (bands at 320 k-points) on 16 vCPUs (Intel Xeon), summing to 5.0 min.", "BoltzTraP2, band interpolation and Boltzmann transport, 3 runs (27 atoms, 4 bands): from 2 s (27 irreducible k-points) to 2 s (119 irreducible k-points) on 4 vCPUs (AMD EPYC), summing to 6 s.", "Together these used 80 vCPU-minutes."]}}